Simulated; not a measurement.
{"formula": "CsNaNiH6", "space_group": "P312", "property": "effective masses", "method": {"name": "r²SCAN without spin–orbit coupling or phonons, as the bare bands' conductivity masses, averaged over each edge's carriers at 300 K", "program": "The DFT code and BoltzTraP2 26.3.1"}, "notes": ["A carrier's mass is the harmonic mean over directions.", "The distance to the next band is the least at one k-point, among the states within 0.1 eV of the edge.", "A density-of-states mass gives the effective density of states at 300 K, and can lie under the conductivity mass where a band isn't parabolic.", "Coordinates of k are in the reciprocal axes of the conventional cell.", "The remaining notes are on the crystal's structure and ground state.", "The gap in r²SCAN is typically 20 to 30% too narrow, by our tests."], "caution": "Some of these results are doubtful; see the notes after them.", "structure": {"cell": {"a": 5.268, "c": 5.848}, "sites": [["Cs", "1a", 0, 0, 0], ["Na", "1d", "1/3", "2/3", 0.5], ["Ni", "1f", "2/3", "1/3", 0.5], ["H", "6l", 0.4398, 0.1053, 0.6515]], "relaxed_in": "r²SCAN", "starting_structure": "a calculated one from the Alexandria database"}, "values": {"electron_mass_mₑ": 1.5, "electron_masses_by_direction_mₑ": {"in the ab plane": 1.8, "along c": 1.1}, "electron_density_of_states_mass_mₑ": 3.4, "effective_density_of_conduction_states_at_300_K_per_cm3": 1.5e+20, "conduction_bottom_at": "L", "distance_to_the_next_conduction_band_eV": 0.73, "hole_mass_mₑ": 28, "hole_masses_by_direction_mₑ": {"in the ab plane": 28, "along c": 27}, "hole_density_of_states_mass_mₑ": 15, "effective_density_of_valence_states_at_300_K_per_cm3": 1.4e+21, "valence_top_at": "near k = (0, 0, 0.26)", "distance_to_the_next_valence_band_eV": 0.0}, "ground_state": {"method": "r²SCAN", "program": "dft", "energy_above_hull_meV_per_atom": 63, "magnetic_order": "none"}, "notes_on_the_results": {"on_the_method": {"known_error": "We have no test on bands as narrow as its holes', whose masses depend strongly on the functional, and whose real carriers often hop as small polarons."}}, "run_times": {"this_property": ["r²SCAN single point with band energies, 2 runs (9 atoms, 81 k-points): 7 s (bands at 1 k-point) and 9 s (bands at 55 k-points) on 4 vCPUs (Intel Xeon).", "r²SCAN single point with band energies, 4 runs (9 atoms, 81 k-points): from 6 s (bands at 320 k-points) to 13 s (bands at 279 k-points) on 16 vCPUs (Intel Xeon), summing to 37 s.", "BoltzTraP2, band interpolation and Boltzmann transport (9 atoms, 7 bands, 497 irreducible k-points): 12 s on 4 vCPUs (AMD EPYC).", "Together these used 12 vCPU-minutes."]}}